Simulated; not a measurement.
{"formula": "Sc6In2N", "space_group": "Fm-3m", "property": "relaxed structure and formation energy", "method": {"name": "r²SCAN", "program": "dft", "known_error": "On alloys and other crystals with few anions or none in our tests, it missed measured formation enthalpies by 0.05 eV per atom and volumes by 1.5% on average. Its competing phases and elements may have used one too. Put on one zero, their energies agreed within 0.13 meV per atom in nine of ten, but about one magnetic run in fifty ended in another state."}, "notes": ["A learned potential took the relaxation's first steps, and DFT finished it. No distortion of lower symmetry was looked for, except any that an order of spins or orbitals brings, so the crystal may be unstable against one.", "The hull is built from a list of measured and predicted phases of these elements, in the same method. Most of those were relaxed by a learned potential and then loosely by DFT, which in a few left the potential's cell as it was.", "In our tests the cohesive energies of 22 transition metals missed by 0.4 eV per atom on average, and a compound carries its elements' errors in proportion.", "The states at the Fermi level are averaged over about 0.1 eV.", "The formation energy is relative to hcp Sc (ferromagnetic in r²SCAN, unlike the real metal; the moments lower it by about 40 meV per atom), tetragonal In and N₂ molecules.", "Our list of phases has no other structure of this formula, so none was compared."], "caution": "Some of these results are doubtful; see the notes after them.", "values": {"formation_energy_eV_per_atom": -0.832, "energy_above_hull_meV_per_atom": 44, "cohesive_energy_eV_per_atom": 4.58, "band_gap_eV": 0.0, "states_at_fermi_level_per_eV_per_atom": 0.82, "unenhanced_sommerfeld_coefficient_mJ_per_K2_per_mol_of_atoms": 1.93, "density_g_per_cm3": 4.67, "volume_Å3_per_atom": 20.29, "magnetic_order": "ferromagnetic", "kind_of_order_is_decided_in_this_method": false, "net_moment_μB_per_formula_unit": 2.14, "dimensions_of_bonding": 3, "is_polar": false, "nearest_neighbours_Å": {"Sc–N": 2.21, "Sc–In": 3.18}, "neighbours": {"Sc": "1 N at 2.21 Å, 8 Sc (4 at 3.12 and 4 at 3.25 Å) and 4 In at 3.18 Å", "In": "12 Sc at 3.18 Å [cuboctahedron]", "N": "6 Sc at 2.21 Å [NSc₆ octahedron]"}, "lowest_mixture_of_other_formulas": [{"formula": "Sc3InN", "space_group": "Pm-3m", "share_of_atoms": 0.556, "formation_energy_eV_per_atom": -1.271, "structure_is_from": "the Materials Project"}, {"formula": "Sc3In", "space_group": "P6_3/mmc", "share_of_atoms": 0.444, "formation_energy_eV_per_atom": -0.382, "structure_is_from": "the Materials Project"}], "energy_above_that_mixture_meV_per_atom": 44}, "structure": {"cell": {"a": 9.006}, "sites": [["Sc", "24e", 0.2448, 0, 0], ["In", "8c", 0.25, 0.25, 0.25], ["N", "4a", 0, 0, 0]], "relaxed_in": "r²SCAN", "before_relaxation": {"source": "a calculated one from the Alexandria database", "space_group": "Fm-3m", "cell": {"a": 9.031}, "sites": [["Sc", "24e", 0.2438, 0, 0], ["In", "8c", 0.25, 0.25, 0.25], ["N", "4a", 0, 0, 0]]}}, "notes_on_the_results": {"notes": ["The magnetic order is undecided, since the lowest states are too close to rank with confidence. DFT often gives a metal weak moments that the real one lacks, so this one's may not be real."]}, "run_times": {"relaxation_and_ground_state": ["The learned potential PET-MAD, first guess at the structure, which DFT may not use (9 atoms): 14 s on 4 vCPUs (AMD EPYC).", "r²SCAN single point, 7 runs (9 atoms): from 6 s (6×6×6 k-mesh, light settings) to 33 s (6×6×6 k-mesh, spin-polarised, light settings) on 4 vCPUs (AMD EPYC), summing to 96 s.", "r²SCAN single point, 3 runs (18 atoms, 108 k-points, spin-polarised, light settings): 8 to 9 s each on 16 vCPUs (AMD EPYC), summing to 25 s.", "r²SCAN relaxation, 2 runs (9 atoms, spin-polarised, 4 steps): 7 s (6×6×6 k-mesh) and 12 s (8×8×8 k-mesh) on 16 vCPUs (AMD EPYC).", "r²SCAN relaxation (9 atoms, 6×6×6 k-mesh, 4 steps): 7 s on 4 vCPUs (AMD EPYC).", "r²SCAN single point with band energies (9 atoms, 8×8×8 k-mesh, bands at 68 k-points, spin-polarised): 9 s on 16 vCPUs (AMD EPYC).", "Together these used 22 vCPU-minutes."]}}